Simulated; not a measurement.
{"material": "amorphous Si₀.₈Nb₀.₂O₂.₁ on SiGe₃", "family": "amorphous insulators on silicon, germanium and other cubic channels", "design": {"channel": "SiGe3", "host": "Si", "guest": "Nb", "share": 0.2, "nitrogen": 0}, "what": "one periodic stack of amorphous Si₀.₈Nb₀.₂O₂.₁ and SiGe₃(001), with two interfaces", "formula": "Nb8Ge64O100Si56", "method": "A stack is periodic, with two abrupt interfaces on SiGe₃(001), and has no native oxide, interlayer, hydrogen or fixed charge. The insulator has just enough extra anions to take the electrons of the faces' cut bonds. The channel is an unstrained, ordered cell of eight atoms, and not a random alloy. The insulator was melted and quenched between the faces by the learned potential PET-MAD, with every mass set to 25 u, under restraints that keep the channel whole, its back bonds free of anions, the anions apart and the film unpolarised. Then r²SCAN relaxed it for up to about eight steps at one k-point, with the channel's inner planes held, and lined up the two sides by the potentials at their atoms. The insulator's edges are medians over 6 cells of the glass alone, which PET-MAD quenched and r²SCAN relaxed. They are from PBE0 with 1/ε∞ of exact exchange, in one snapshot of PET-MAD's zero-point and 300 K vibrations. The channel's edges are HSE06's at r²SCAN's lattice, with the valence edge raised as spin–orbit coupling raises r²SCAN's. The code is our DFT code, but for the channel's lattice and spin–orbit shift and the glass's ε∞, which are VASP's.", "check_against_measurements": {"summary": "This method failed its check, against internal photoemission from one group on 12 channels and photoemission from seven groups on silicon. Between channels, a change in the insulator's conduction edge over the channel's valence edge was 0.68 eV off (root mean square), where 0.5 was allowed and predicting no change gives 0.70. A change of insulator was 0.69 eV off for electrons, against 0.64, and 0.87 for holes, against 0.92. Without silica, both were about twice as far off as predicting no change. Against internal photoemission, the conduction edges of insulators other than silica lay 0.5 eV too low on silicon, on average, and 0.5 eV too high on germanium. Barriers for holes were 0.7 eV too high on average, and Al₂O₃'s and HfO₂'s on silicon 0.9 to 2.3 eV too high. Nine of the alloy channels weren't compared, SiGe among them. The channel's gap, which the barrier for electrons subtracts, is unchecked, as are the density, the permittivity and the bonds.", "properties": {}}, "caveats": ["The potential feels no long-range field, and it sets where the ions near the interface end up, and so the interface's dipole. Melting eight pairs again in r²SCAN moved their mean barriers by up to 0.7 eV, and the standard errors leave that out.", "A stack has a gap if r²SCAN gives it over 0.3 eV at its one k-point. The others are averaged in, and the mean is unsound if they are the majority.", "By our own rule, a cell is partly crystallised if its cations' strongest Bragg peak is over half a perfect crystal's. Glassy ones have 0.15 to 0.4 of it, and some lie between.", "The hybrid's gaps of these glasses can miss those of real films by about 2 eV either way. Silica's is 9.9 eV against a measured 8.9 (Afanas'ev and Stesmans, 2000)."], "this_stack": {"electron_barrier_ev": 2.122, "hole_barrier_ev": 4.587, "r2scan_gap_at_one_k_point_ev": 0.788}, "mean_of_all_stacks": {"electron_barrier_ev": 2.147, "hole_barrier_ev": 4.56, "percent_with_a_gap": 80.0}, "partly_crystallised": false, "strongest_bragg_peak_of_the_cations": 0.233, "mean_atom_of_the_channel_faces": {"bonds_to_insulator_anions": 2.062, "bonds_to_insulator_cations": 0.0, "bonds_along_the_face": 0.0, "share_with_under_four_bonds": 0.062}, "largest_force_left_ev_angstrom": 0.134, "quench_ps": 13.8, "structure_from_learned_potential": {"lattice_angstrom": [[11.229, 0.0, 0.0], [0.0, 11.229, 0.0], [0.0, 0.0, 31.908]], "sites_fractional": [["Ge", 0.9927, 0.035, 0.4452], ["Ge", 0.2164, 0.2387, 0.4506], ["Ge", 0.9271, 0.4863, 0.4464], ["Ge", 0.2538, 0.7658, 0.4308], ["Ge", 0.4753, 0.9588, 0.4406], ["Ge", 0.7425, 0.2641, 0.4296], ["Ge", 0.5042, 0.5285, 0.4453], ["Ge", 0.7237, 0.7191, 0.4251], ["Ge", 0.3639, 0.125, 0.4035], ["Ge", 0.3631, 0.6145, 0.3919], ["Ge", 0.8639, 0.1235, 0.3915], ["Ge", 0.8706, 0.6148, 0.3869], ["Si", 0.1092, 0.3851, 0.4054], ["Si", 0.1095, 0.888, 0.398], ["Si", 0.6029, 0.3859, 0.3944], ["Si", 0.6111, 0.8684, 0.3906], ["Si", 0.2441, 0.001, 0.355], ["Si", 0.2354, 0.4887, 0.3538], ["Si", 0.7426, 0.9921, 0.3514], ["Si", 0.7387, 0.4888, 0.3496], ["Ge", 0.0023, 0.2553, 0.3544], ["Ge", 0.0027, 0.7537, 0.3522], ["Ge", 0.4922, 0.2449, 0.3545], ["Ge", 0.4913, 0.7413, 0.3493], ["Ge", 0.1264, 0.1236, 0.3079], ["Ge", 0.3736, 0.3764, 0.3079], ["Ge", 0.1264, 0.6236, 0.3079], ["Ge", 0.3736, 0.8764, 0.3079], ["Ge", 0.6264, 0.1236, 0.3079], ["Ge", 0.8736, 0.3764, 0.3079], ["Ge", 0.6264, 0.6236, 0.3079], ["Ge", 0.8736, 0.8764, 0.3079], ["Ge", 0.0014, 0.9986, 0.263], ["Ge", 0.2486, 0.2514, 0.263], ["Ge", 0.0014, 0.4986, 0.263], ["Ge", 0.2486, 0.7514, 0.263], ["Ge", 0.5014, 0.9986, 0.263], ["Ge", 0.7486, 0.2514, 0.263], ["Ge", 0.5014, 0.4986, 0.263], ["Ge", 0.7486, 0.7514, 0.263], ["Ge", 0.3736, 0.1236, 0.219], ["Ge", 0.3736, 0.6236, 0.219], ["Ge", 0.8736, 0.1236, 0.219], ["Ge", 0.8736, 0.6236, 0.219], ["Si", 0.1264, 0.3764, 0.219], ["Si", 0.1264, 0.8764, 0.219], ["Si", 0.6264, 0.3764, 0.219], ["Si", 0.6264, 0.8764, 0.219], ["Si", 0.2486, 0.9986, 0.176], ["Si", 0.2486, 0.4986, 0.176], ["Si", 0.7486, 0.9986, 0.176], ["Si", 0.7486, 0.4986, 0.176], ["Ge", 0.0014, 0.2514, 0.176], ["Ge", 0.0014, 0.7514, 0.176], ["Ge", 0.5014, 0.2514, 0.176], ["Ge", 0.5014, 0.7514, 0.176], ["Ge", 0.1264, 0.1236, 0.132], ["Ge", 0.3736, 0.3764, 0.132], ["Ge", 0.1264, 0.6236, 0.132], ["Ge", 0.3736, 0.8764, 0.132], ["Ge", 0.6264, 0.1236, 0.132], ["Ge", 0.8736, 0.3764, 0.132], ["Ge", 0.6264, 0.6236, 0.132], ["Ge", 0.8736, 0.8764, 0.132], ["Ge", 0.001, 0.0002, 0.0862], ["Ge", 0.2591, 0.248, 0.0864], ["Ge", 0.0007, 0.5003, 0.089], ["Ge", 0.2565, 0.7468, 0.0851], ["Ge", 0.5098, 0.9988, 0.0846], ["Ge", 0.7496, 0.2511, 0.0855], ["Ge", 0.4985, 0.5029, 0.0866], ["Ge", 0.7497, 0.7538, 0.0868], ["Ge", 0.3906, 0.1287, 0.0393], ["Ge", 0.3837, 0.6236, 0.037], ["Ge", 0.8715, 0.1196, 0.0405], ["Ge", 0.8726, 0.6232, 0.0448], ["Si", 0.1393, 0.3894, 0.0493], ["Si", 0.1441, 0.8917, 0.0443], ["Si", 0.6369, 0.3947, 0.0455], ["Si", 0.6392, 0.8774, 0.0393], ["Si", 0.301, 0.969, 0.0], ["Si", 0.2219, 0.5281, 1.0], ["Si", 0.7741, 0.9796, 0.9922], ["Si", 0.7331, 0.5301, 0.9984], ["Ge", 0.0255, 0.249, 0.0121], ["Ge", 0.0261, 0.7422, 0.0117], ["Ge", 0.5193, 0.2785, 0.9993], ["Ge", 0.5204, 0.7511, 0.9933], ["O", 0.2706, 0.0155, 0.9531], ["O", 0.2437, 0.4703, 0.9544], ["O", 0.8684, 0.7974, 0.6231], ["O", 0.2696, 0.2466, 0.9281], ["O", 0.5211, 0.8409, 0.5691], ["O", 0.8772, 0.0217, 0.4884], ["O", 0.1837, 0.377, 0.7304], ["Si", 0.1329, 0.8383, 0.6535], ["O", 0.0706, 0.7836, 0.787], ["O", 0.7348, 0.0592, 0.6995], ["O", 0.5506, 0.8296, 0.8558], ["O", 0.7099, 0.1865, 0.8856], ["Nb", 0.5081, 0.7642, 0.5153], ["O", 0.3549, 0.9331, 0.7984], ["O", 0.643, 0.923, 0.7619], ["O", 0.5788, 0.4049, 0.6286], ["Nb", 0.356, 0.1778, 0.7091], ["O", 0.6787, 0.1799, 0.4748], ["O", 0.7399, 0.8246, 0.9029], ["O", 0.2217, 0.6128, 0.794], ["O", 0.3457, 0.8764, 0.4551], ["Si", 0.9704, 0.0324, 0.7395], ["Si", 0.3439, 0.4086, 0.5202], ["Si", 0.889, 0.3906, 0.6598], ["O", 0.262, 0.3681, 0.8129], ["O", 0.0339, 0.1502, 0.5836], ["Si", 0.644, 0.1411, 0.9276], ["O", 0.6611, 0.5753, 0.4396], ["Si", 0.7038, 0.5522, 0.8551], ["O", 0.1693, 0.5951, 0.7099], ["Nb", 0.5215, 0.8973, 0.8025], ["O", 0.7922, 0.4955, 0.6584], ["O", 0.4555, 0.0187, 0.6152], ["O", 0.2421, 0.5114, 0.5188], ["O", 0.3495, 0.7166, 0.5336], ["O", 0.1824, 0.6938, 0.4727], ["O", 0.8417, 0.5855, 0.8648], ["Si", 0.8717, 0.851, 0.9194], ["Si", 0.9053, 0.2091, 0.5934], ["Si", 0.569, 0.9571, 0.592], ["O", 0.5074, 0.7307, 0.7815], ["Nb", 0.9951, 0.7773, 0.5808], ["Si", 0.8367, 0.138, 0.6768], ["Si", 0.7367, 0.8042, 0.6426], ["O", 0.9572, 0.1405, 0.8479], ["O", 0.2368, 0.0296, 0.5856], ["O", 0.831, 0.2076, 0.5491], ["O", 0.4734, 0.0898, 0.7232], ["Nb", 0.6265, 0.5374, 0.6585], ["O", 0.8788, 0.3344, 0.8959], ["Si", 0.1489, 0.7092, 0.8217], ["Si", 0.9169, 0.4086, 0.9361], ["O", 0.8668, 0.5501, 0.4936], ["Si", 0.032, 0.0425, 0.8722], ["O", 0.4427, 0.5671, 0.6479], ["O", 0.056, 0.2967, 0.7943], ["O", 0.4467, 0.3697, 0.9619], ["O", 0.48, 0.6797, 0.4654], ["O", 0.0651, 0.6416, 0.8542], ["Si", 0.3167, 0.0028, 0.6277], ["Si", 0.1888, 0.308, 0.7752], ["Nb", 0.3953, 0.4205, 0.6312], ["O", 0.0893, 0.1054, 0.9124], ["O", 0.0045, 0.5118, 0.9193], ["O", 0.2735, 0.8754, 0.648], ["O", 0.639, 0.234, 0.966], ["O", 0.4151, 0.31, 0.6777], ["Si", 0.2632, 0.6393, 0.7456], ["O", 0.832, 0.1256, 0.6259], ["Si", 0.9398, 0.2207, 0.8068], ["O", 0.3887, 0.8597, 0.9994], ["O", 0.433, 0.2396, 0.8474], ["O", 0.6696, 0.9213, 0.625], ["Si", 0.2236, 0.6547, 0.5197], ["O", 0.284, 0.2893, 0.4984], ["Si", 0.3856, 0.3734, 0.8385], ["O", 0.2619, 0.19, 0.7602], ["O", 0.9884, 0.3209, 0.9654], ["Si", 0.4573, 0.107, 0.8645], ["Si", 0.7935, 0.669, 0.5089], ["Si", 0.1287, 0.8453, 0.7455], ["O", 0.2611, 0.7856, 0.7415], ["O", 0.8023, 0.4657, 0.96], ["O", 0.676, 0.4139, 0.8662], ["O", 0.1267, 0.6346, 0.9917], ["O", 0.6103, 0.5366, 0.7182], ["O", 0.6449, 0.6324, 0.9839], ["Si", 0.2649, 0.9382, 0.8394], ["Si", 0.6073, 0.7674, 0.8978], ["O", 0.7134, 0.0299, 0.9494], ["O", 0.0101, 0.4403, 0.68], ["O", 0.8321, 0.2801, 0.6864], ["O", 0.0744, 0.8239, 0.699], ["O", 0.2804, 0.1005, 0.6631], ["O", 0.231, 0.4361, 0.6505], ["Si", 0.7422, 0.9319, 0.725], ["O", 0.2373, 0.7976, 0.8482], ["O", 0.8735, 0.8895, 0.9699], ["O", 0.3624, 0.4278, 0.8853], ["O", 0.9146, 0.1358, 0.7679], ["O", 0.5526, 0.9149, 0.4885], ["O", 0.1099, 0.6899, 0.548], ["O", 0.3865, 0.5718, 0.7395], ["O", 0.8758, 0.9238, 0.7446], ["O", 0.6191, 0.6282, 0.8859], ["O", 0.1394, 0.155, 0.9918], ["Si", 0.0931, 0.0202, 0.5868], ["O", 0.9173, 0.3411, 0.6123], ["O", 0.7963, 0.7696, 0.4715], ["O", 0.6387, 0.0413, 0.5567], ["O", 0.4742, 0.4539, 0.8098], ["O", 0.3761, 0.3906, 0.5706], ["O", 0.6596, 0.6845, 0.6321], ["O", 0.7304, 0.8201, 0.6933], ["O", 0.652, 0.6703, 0.5239], ["Nb", 0.536, 0.5712, 0.771], ["O", 0.8615, 0.3433, 0.4533], ["Si", 0.769, 0.3049, 0.8657], ["O", 0.5443, 0.048, 0.8298], ["Si", 0.9644, 0.6175, 0.8883], ["Nb", 0.7517, 0.0954, 0.5168], ["O", 0.8705, 0.7156, 0.5482], ["O", 0.104, 0.988, 0.7514], ["O", 0.9403, 0.9426, 0.8892], ["Si", 0.1923, 0.1351, 0.9449], ["O", 0.5262, 0.788, 0.9386], ["O", 0.1033, 0.1324, 0.467], ["O", 0.3386, 0.0249, 0.8705], ["O", 0.8205, 0.2952, 0.8181], ["O", 0.9654, 0.0873, 0.6925], ["O", 0.0605, 0.9476, 0.6298], ["O", 0.1321, 0.9955, 0.8396], ["O", 0.5128, 0.1046, 0.9116], ["O", 0.4604, 0.4473, 0.4919], ["Si", 0.148, 0.4626, 0.6913], ["O", 0.9488, 0.73, 0.9199], ["Si", 0.3324, 0.3769, 0.9314], ["O", 0.6775, 0.5766, 0.8062], ["O", 0.033, 0.9263, 0.5537], ["O", 0.0977, 0.7234, 0.6259]]}, "structure_after_r2scan": {"lattice_angstrom": [[11.229, 0.0, 0.0], [0.0, 11.229, 0.0], [0.0, 0.0, 31.908]], "sites_fractional": [["Ge", 0.9968, 0.0363, 0.4428], ["Ge", 0.2197, 0.2379, 0.4489], ["Ge", 0.9309, 0.4879, 0.445], ["Ge", 0.2506, 0.7651, 0.4301], ["Ge", 0.4712, 0.9547, 0.4409], ["Ge", 0.7475, 0.2655, 0.4304], ["Ge", 0.5027, 0.5304, 0.4431], ["Ge", 0.7238, 0.7216, 0.4254], ["Ge", 0.3665, 0.125, 0.4036], ["Ge", 0.3625, 0.6163, 0.3921], ["Ge", 0.8639, 0.1244, 0.3914], ["Ge", 0.8689, 0.6166, 0.3871], ["Si", 0.112, 0.3856, 0.4057], ["Si", 0.108, 0.8857, 0.3974], ["Si", 0.6045, 0.384, 0.3961], ["Si", 0.6103, 0.8695, 0.3918], ["Si", 0.2449, 0.0008, 0.3549], ["Si", 0.2366, 0.4901, 0.3532], ["Si", 0.7421, 0.9921, 0.3512], ["Si", 0.7385, 0.4887, 0.3498], ["Ge", 0.0032, 0.2569, 0.3542], ["Ge", 0.0014, 0.7528, 0.3514], ["Ge", 0.4946, 0.2455, 0.3542], ["Ge", 0.4921, 0.7419, 0.3494], ["Ge", 0.1264, 0.1236, 0.3079], ["Ge", 0.3736, 0.3764, 0.3079], ["Ge", 0.1264, 0.6236, 0.3079], ["Ge", 0.3736, 0.8764, 0.3079], ["Ge", 0.6264, 0.1236, 0.3079], ["Ge", 0.8736, 0.3764, 0.3079], ["Ge", 0.6264, 0.6236, 0.3079], ["Ge", 0.8736, 0.8764, 0.3079], ["Ge", 0.0014, 0.9986, 0.263], ["Ge", 0.2486, 0.2514, 0.263], ["Ge", 0.0014, 0.4986, 0.263], ["Ge", 0.2486, 0.7514, 0.263], ["Ge", 0.5014, 0.9986, 0.263], ["Ge", 0.7486, 0.2514, 0.263], ["Ge", 0.5014, 0.4986, 0.263], ["Ge", 0.7486, 0.7514, 0.263], ["Ge", 0.3736, 0.1236, 0.219], ["Ge", 0.3736, 0.6236, 0.219], ["Ge", 0.8736, 0.1236, 0.219], ["Ge", 0.8736, 0.6236, 0.219], ["Si", 0.1264, 0.3764, 0.219], ["Si", 0.1264, 0.8764, 0.219], ["Si", 0.6264, 0.3764, 0.219], ["Si", 0.6264, 0.8764, 0.219], ["Si", 0.2486, 0.9986, 0.176], ["Si", 0.2486, 0.4986, 0.176], ["Si", 0.7486, 0.9986, 0.176], ["Si", 0.7486, 0.4986, 0.176], ["Ge", 0.0014, 0.2514, 0.176], ["Ge", 0.0014, 0.7514, 0.176], ["Ge", 0.5014, 0.2514, 0.176], ["Ge", 0.5014, 0.7514, 0.176], ["Ge", 0.1264, 0.1236, 0.132], ["Ge", 0.3736, 0.3764, 0.132], ["Ge", 0.1264, 0.6236, 0.132], ["Ge", 0.3736, 0.8764, 0.132], ["Ge", 0.6264, 0.1236, 0.132], ["Ge", 0.8736, 0.3764, 0.132], ["Ge", 0.6264, 0.6236, 0.132], ["Ge", 0.8736, 0.8764, 0.132], ["Ge", 0.0005, 0.0005, 0.0866], ["Ge", 0.2588, 0.2481, 0.0865], ["Ge", 0.0013, 0.4999, 0.0893], ["Ge", 0.2566, 0.7451, 0.0852], ["Ge", 0.5105, 0.999, 0.0845], ["Ge", 0.7498, 0.2496, 0.0861], ["Ge", 0.4988, 0.5019, 0.087], ["Ge", 0.7513, 0.7518, 0.0868], ["Ge", 0.3906, 0.1301, 0.0389], ["Ge", 0.3836, 0.6218, 0.0366], ["Ge", 0.8707, 0.1197, 0.0402], ["Ge", 0.8723, 0.6198, 0.0439], ["Si", 0.1374, 0.3883, 0.0487], ["Si", 0.1448, 0.8939, 0.0445], ["Si", 0.6364, 0.3917, 0.0457], ["Si", 0.6394, 0.8753, 0.0394], ["Si", 0.3027, 0.969, 0.001], ["Si", 0.2213, 0.5264, 0.0002], ["Si", 0.7726, 0.9798, 0.9931], ["Si", 0.7315, 0.5246, 0.9983], ["Ge", 0.0229, 0.2487, 0.0122], ["Ge", 0.0322, 0.7379, 0.0156], ["Ge", 0.5193, 0.2794, 0.9987], ["Ge", 0.5205, 0.7501, 0.9942], ["O", 0.2713, 0.0134, 0.9539], ["O", 0.2415, 0.4697, 0.9543], ["O", 0.8744, 0.7887, 0.6255], ["O", 0.2686, 0.2443, 0.9297], ["O", 0.5302, 0.8314, 0.5701], ["O", 0.8834, 0.0198, 0.487], ["O", 0.1985, 0.3489, 0.7255], ["Si", 0.1427, 0.8187, 0.6531], ["O", 0.082, 0.7718, 0.7879], ["O", 0.7441, 0.0499, 0.7013], ["O", 0.552, 0.8272, 0.8565], ["O", 0.7201, 0.1863, 0.8862], ["Nb", 0.5106, 0.7569, 0.5159], ["O", 0.3572, 0.9245, 0.7993], ["O", 0.6506, 0.9171, 0.7637], ["O", 0.5832, 0.3943, 0.6293], ["Nb", 0.3544, 0.1691, 0.7085], ["O", 0.6883, 0.1832, 0.4774], ["O", 0.7398, 0.8221, 0.9048], ["O", 0.2357, 0.6061, 0.7985], ["O", 0.3343, 0.8836, 0.4527], ["Si", 0.9797, 0.0185, 0.74], ["Si", 0.3441, 0.4072, 0.5189], ["Si", 0.8968, 0.3804, 0.6613], ["O", 0.2716, 0.3636, 0.8085], ["O", 0.0454, 0.1404, 0.588], ["Si", 0.6472, 0.1428, 0.9273], ["O", 0.6592, 0.5791, 0.4386], ["Si", 0.7106, 0.5514, 0.8556], ["O", 0.1732, 0.5751, 0.7163], ["Nb", 0.5253, 0.8923, 0.803], ["O", 0.7965, 0.4819, 0.6598], ["O", 0.4634, 0.0081, 0.6157], ["O", 0.2392, 0.5068, 0.5196], ["O", 0.3511, 0.711, 0.534], ["O", 0.1854, 0.6883, 0.4723], ["O", 0.8469, 0.5879, 0.8664], ["Si", 0.8718, 0.8522, 0.9204], ["Si", 0.9152, 0.1993, 0.595], ["Si", 0.5786, 0.9481, 0.5923], ["O", 0.5118, 0.7259, 0.781], ["Nb", 0.998, 0.7704, 0.5814], ["Si", 0.8463, 0.1267, 0.6779], ["Si", 0.7424, 0.795, 0.6443], ["O", 0.9677, 0.1417, 0.8478], ["O", 0.2445, 0.0149, 0.5863], ["O", 0.8455, 0.1985, 0.5502], ["O", 0.4773, 0.0903, 0.7234], ["Nb", 0.6312, 0.5275, 0.6596], ["O", 0.8884, 0.3409, 0.893], ["Si", 0.1582, 0.7024, 0.8245], ["Si", 0.9164, 0.407, 0.9362], ["O", 0.8714, 0.5517, 0.4925], ["Si", 0.034, 0.0393, 0.8728], ["O", 0.4511, 0.558, 0.6494], ["O", 0.0623, 0.2932, 0.7919], ["O", 0.4446, 0.3705, 0.9615], ["O", 0.4792, 0.6849, 0.4647], ["O", 0.0722, 0.6369, 0.8569], ["Si", 0.3253, 0.9855, 0.6279], ["Si", 0.1966, 0.2942, 0.7734], ["Nb", 0.4017, 0.413, 0.6297], ["O", 0.0915, 0.1006, 0.9131], ["O", 0.0038, 0.5149, 0.9234], ["O", 0.2832, 0.8551, 0.6466], ["O", 0.6389, 0.2386, 0.9644], ["O", 0.4123, 0.2955, 0.6735], ["Si", 0.272, 0.6251, 0.7492], ["O", 0.8398, 0.1163, 0.6271], ["Si", 0.9477, 0.2155, 0.8056], ["O", 0.3905, 0.8598, 0.9996], ["O", 0.4373, 0.2391, 0.8468], ["O", 0.6761, 0.9123, 0.6266], ["Si", 0.2255, 0.6506, 0.5192], ["O", 0.2867, 0.2873, 0.497], ["Si", 0.3879, 0.3722, 0.8382], ["O", 0.2657, 0.1715, 0.7621], ["O", 0.9822, 0.3116, 0.9642], ["Si", 0.4604, 0.1062, 0.8635], ["Si", 0.7954, 0.6672, 0.5087], ["Si", 0.1397, 0.8309, 0.7457], ["O", 0.2717, 0.7703, 0.7424], ["O", 0.7984, 0.4596, 0.9593], ["O", 0.6843, 0.4118, 0.865], ["O", 0.1303, 0.6367, 0.9917], ["O", 0.6174, 0.5273, 0.7194], ["O", 0.6426, 0.6267, 0.9846], ["Si", 0.2681, 0.9336, 0.8404], ["Si", 0.6082, 0.7636, 0.8987], ["O", 0.71, 0.0308, 0.9507], ["O", 0.0176, 0.4319, 0.6813], ["O", 0.8449, 0.2682, 0.6884], ["O", 0.0872, 0.8071, 0.6993], ["O", 0.2848, 0.0775, 0.6648], ["O", 0.2382, 0.4375, 0.6499], ["Si", 0.7494, 0.9226, 0.7266], ["O", 0.2438, 0.7933, 0.851], ["O", 0.8729, 0.8918, 0.9706], ["O", 0.3549, 0.4234, 0.8845], ["O", 0.927, 0.124, 0.7683], ["O", 0.5426, 0.9107, 0.4898], ["O", 0.1124, 0.6896, 0.5475], ["O", 0.3937, 0.5563, 0.7415], ["O", 0.8835, 0.9118, 0.7459], ["O", 0.6227, 0.6252, 0.8859], ["O", 0.1364, 0.1522, 0.9926], ["Si", 0.1006, 0.0085, 0.5879], ["O", 0.9262, 0.3313, 0.614], ["O", 0.7947, 0.7709, 0.4726], ["O", 0.6503, 0.0318, 0.5575], ["O", 0.4817, 0.4554, 0.8129], ["O", 0.3807, 0.3878, 0.5692], ["O", 0.6665, 0.6745, 0.6338], ["O", 0.7346, 0.811, 0.6951], ["O", 0.6546, 0.6608, 0.5237], ["Nb", 0.5445, 0.5665, 0.772], ["O", 0.869, 0.3435, 0.4527], ["Si", 0.7777, 0.3031, 0.8644], ["O", 0.5464, 0.0453, 0.8287], ["Si", 0.9688, 0.6184, 0.8907], ["Nb", 0.7611, 0.0914, 0.5171], ["O", 0.8712, 0.7148, 0.5487], ["O", 0.1132, 0.973, 0.7512], ["O", 0.935, 0.9459, 0.8894], ["Si", 0.1919, 0.1324, 0.9463], ["O", 0.5244, 0.7817, 0.9387], ["O", 0.1054, 0.1334, 0.4652], ["O", 0.3406, 0.0259, 0.8699], ["O", 0.827, 0.2883, 0.8166], ["O", 0.9742, 0.0718, 0.6928], ["O", 0.0699, 0.9283, 0.6296], ["O", 0.1331, 0.986, 0.841], ["O", 0.5176, 0.1053, 0.9101], ["O", 0.4573, 0.4528, 0.4908], ["Si", 0.1567, 0.4507, 0.6915], ["O", 0.9539, 0.7346, 0.9205], ["Si", 0.3294, 0.3753, 0.9316], ["O", 0.6866, 0.5766, 0.8065], ["O", 0.033, 0.9218, 0.5544], ["O", 0.1002, 0.7059, 0.626]]}, "definitions": "The barrier for holes is the channel's valence edge less the insulator's, and that for electrons is the insulator's conduction edge less the channel's. By our own rule, the glass's valence edge passes over one filled level for every 20 anions, which in oxides usually puts it 0.2 to 0.7 eV under the highest, and with nitrogen can put it further. Its conduction edge passes over up to as many empty levels that are spread over fewer than ten atoms.", "run_times": ["r²SCAN and HSE06 on the channel's crystal in our DFT code (8 atoms): 227 s on 16 vCPUs (AMD EPYC).", "melt, quench and vibrations of the glass with PET-MAD, 6 runs (124 atoms): 2,899 to 3,081 s each on 4 vCPUs (AMD EPYC).", "r²SCAN relaxation of the glass in our DFT code, 6 runs (124 atoms): 140 to 520 s each on 16 vCPUs (AMD EPYC, Intel Xeon).", "levels of the glass in our DFT code, once with HSE06 and twice with dielectric-dependent PBE0, 6 runs (124 atoms): 265 to 949 s each on 16 vCPUs (AMD EPYC, Intel Xeon).", "melt and quench of the insulator on the channel with PET-MAD, 10 runs (228 atoms): 927 to 2,066 s each on 16 vCPUs (AMD EPYC).", "r²SCAN relaxation of the stack in our DFT code, 10 runs (228 atoms): 238 to 492 s each on 16 vCPUs (Intel Xeon)."]}